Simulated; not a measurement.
{"formula": "C10H10N4O6", "space_group": "Fdd2", "property": "relaxed structure and formation energy", "method": {"name": "r²SCAN+rVV10", "program": "dft", "known_error": "On molecular and organic crystals with hydrogen in our tests, none with a Hubbard U, it put 14 formation energies 0.1 eV per atom below their measured enthalpies, and made volumes 5% too small, on average. Its competing phases and elements may have used any of our builds. Put on one zero, their energies agreed within 0.13 meV per atom in nine of ten, but about one magnetic run in fifty ended in another state."}, "notes": ["The hull is built from a list of measured and predicted phases of these elements, in the same method. Most of those were relaxed by a learned potential and then loosely by DFT, which in a few left the potential's cell as it was.", "The formation energy leaves out zero-point energy, which matters with so much hydrogen, and in our tests those of compounds rich in N–H bonds lay 0.06 to 0.19 eV per atom below their measured enthalpies.", "The cohesive energy is relative to free atoms, and not to free molecules.", "An organic compound can lie far above the hull and still keep, since its bonds change only over high barriers.", "The groups are judged by their atoms' distances, and leave out bonds to metals.", "A label such as C1 counts that element's sites, in the structure's order.", "The formation energy is relative to graphite, H₂ molecules, O₂ molecules and N₂ molecules.", "Our list of phases has no other structure of this formula, so none was compared.", "In a crystal of molecules, the gap in r²SCAN+rVV10 was typically 35 to 45% narrower than by G₀W₀ in our tests."], "structure": {"cell": {"a": 23.368, "b": 27.075, "c": 3.499}, "sites": [["C", "16b", 0.0312, 0.0038, 0], ["C", "16b", 0.054, 0.0494, 0.1074], ["C", "16b", 0.0681, 0.4658, 0.3896], ["C", "16b", 0.1124, 0.0559, 0.1001], ["C", "16b", 0.1238, 0.2247, 0.131], ["H", "16b", 0.0271, 0.0796, 0.2023], ["H", "16b", 0.0522, 0.43, 0.299], ["H", "16b", 0.0588, 0.2762, 0.2232], ["H", "16b", 0.0929, 0.1978, 0.0339], ["H", "16b", 0.1168, 0.34, 0.4307], ["O", "16b", 0.0073, 0.2061, 0.7337], ["O", "16b", 0.0296, 0.3589, 0.9616], ["O", "16b", 0.0614, 0.1438, 0.5941], ["N", "16b", 0.013, 0.1631, 0.5945], ["N", "16b", 0.1034, 0.269, 0.2347]], "relaxed_in": "r²SCAN+rVV10", "before_relaxation": {"source": "a measured one from the Crystallography Open Database", "space_group": "Fdd2", "cell": {"a": 23.431, "b": 27.438, "c": 3.588}, "sites": [["C", "16b", 0.0315, 0.0041, 0], ["C", "16b", 0.0536, 0.0492, 0.107], ["C", "16b", 0.0686, 0.4673, 0.3885], ["C", "16b", 0.1117, 0.0562, 0.0982], ["C", "16b", 0.1234, 0.2264, 0.1287], ["H", "16b", 0.029, 0.0748, 0.1845], ["H", "16b", 0.0543, 0.4362, 0.3196], ["H", "16b", 0.0668, 0.2756, 0.2243], ["H", "16b", 0.0977, 0.2018, 0.049], ["H", "16b", 0.1226, 0.3365, 0.4243], ["O", "16b", 0.0072, 0.2054, 0.7247], ["O", "16b", 0.0298, 0.3601, 0.9803], ["O", "16b", 0.0616, 0.1441, 0.5886], ["N", "16b", 0.013, 0.1624, 0.5964], ["N", "16b", 0.1038, 0.2702, 0.2325]]}}, "values": {"formation_energy_eV_per_atom": -0.193, "energy_above_hull_meV_per_atom": 453, "cohesive_energy_eV_per_atom": 4.75, "band_gap_eV": 2.07, "gap_is_direct": false, "least_direct_gap_eV": 2.13, "density_g_per_cm3": 1.69, "volume_Å3_per_atom": 9.22, "magnetic_order": "none", "covalent_groups_of_non_metals_per_formula_unit": {"C10H10N2": 1, "NO3": 2}, "dimensions_of_bonding": 0, "is_polar": true, "nearest_neighbours_Å": {"H–N": 1.06, "C–H": 1.08, "O–N": 1.25, "C–C": 1.38}, "neighbours": {"C1": "3 C (2 at 1.40 and 1 at 1.47 Å)", "C2 and C3": "1 H at 1.08 Å and 2 C at 1.38 to 1.40 Å (C–C–C 119°)", "C4 and C5": "1 H at 1.08 Å, 1 N at 1.34 Å and 1 C at 1.38 Å (N–C–C 120°)", "H1, H2, H4 and H5": "1 C at 1.08 Å", "H3": "1 N at 1.06 Å, facing 1 O at 1.62 Å (N–H···O 172°)", "O1, O2 and O3": "1 N at 1.25 to 1.27 Å", "N1": "3 O (2 at 1.25 and 1 at 1.27 Å)", "N2": "1 H at 1.06 Å and 2 C at 1.34 Å (C–N–C 122°)"}, "lowest_mixture_of_other_formulas": [{"formula": "NH4HCO3", "space_group": "Pccn", "share_of_atoms": 0.667, "formation_energy_eV_per_atom": -0.965, "structure_is_from": "the Materials Project"}, {"formula": "C", "share_of_atoms": 0.267}, {"formula": "N2", "space_group": "P4_2/mnm", "share_of_atoms": 0.067, "formation_energy_eV_per_atom": -0.047, "structure_is_from": "the Materials Project"}], "energy_above_that_mixture_meV_per_atom": 453}, "measured": ["Measured at 90 K: a = 23.431 Å, b = 27.438 Å and c = 3.588 Å (Iyere et al., Acta Crystallographica B, 2003; COD 2103965). The relaxed volume is 4.0% smaller. In the measured cell, the relaxed fractional coordinates put every atom but H within 0.08 Å of its measured place, and every H within 0.20 Å. A measured place of H is often rough, above all where it was found with X-rays, which hardly see H and put it too near the atom that it is bonded to."], "notes_on_the_results": {"notes": ["DFT reaches this structure both by itself and after a learned potential has taken the relaxation's first steps. No distortion of lower symmetry was looked for, except any that an order of spins or orbitals brings, so the crystal may be unstable against one.", "The strongest bonds, judged by their lengths, form separate C₁₀H₁₀N₂ and NO₃ groups, and the shortest contact between those is H–O at 1.62 Å. Between atoms other than H it is O–N at 2.67 Å.", "No moments survive from a start with parallel spins.", "The band gap is indirect, from Γ to a point near k = (0, 0, 0.5). The least direct gap lies at a point near k = (0, 0, 0.5). Here k is in the reciprocal axes of the conventional cell."]}, "run_times": {"relaxation_and_ground_state": ["The learned potential PET-MAD, first guess at the structure, which DFT may not use (60 atoms): 29 s on 4 vCPUs (AMD EPYC).", "r²SCAN+rVV10 single point, 2 runs (60 atoms, 20 k-points, spin-polarised): 20 to 34 s each on 16 vCPUs.", "r²SCAN+rVV10 relaxation, 4 runs (60 atoms): from 16 s (12 k-points, 8 steps) to 44 s (20 k-points, 12 steps) on 16 vCPUs (AMD EPYC), summing to 1.8 min.", "r²SCAN+rVV10 single point with band energies, 2 runs (60 atoms, 20 k-points): 14 s (bands at 11 k-points) and 36 s (bands at 30 k-points) on 16 vCPUs.", "Together these used 58 vCPU-minutes."]}}